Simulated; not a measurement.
{"formula": "CaTiF6", "space_group": "Fm-3m", "property": "Bader charges", "method": {"name": "r²SCAN, with Bader's analysis of the density", "program": "our DFT code", "known_error": "In our tests on over 100 crystals, our DFT code's and VASP's mean charges of an element differed by 0.01 e in the median, and by about 0.3 e at most, in perchlorates, where our DFT code's match a calculation with all the electrons."}, "notes": ["A Bader charge is not an oxidation state: in a salt it's usually smaller, and in an alloy it also counts how the atoms share the space.", "Our own script averages the atoms' charges, and gives any maximum of the density on a bond between two like atoms of a non-metal or metalloid to those atoms.", "The remaining notes are on the crystal's structure and ground state.", "A measured crystal that otherwise matches it is reported with a distortion to a lower symmetry, which the calculated one lacks.", "The gap of a halide in r²SCAN is typically 25 to 35% too narrow, by our tests."], "structure": {"cell": {"a": 8.241}, "sites": [["Ca", "4a", 0, 0, 0], ["Ti", "4b", 0.5, 0.5, 0.5], ["F", "24e", 0.2731, 0, 0]], "relaxed_in": "r²SCAN", "starting_structure": "a measured one from the Crystallography Open Database"}, "values": {"mean_charges_e": {"Ca": 1.73, "Ti": 2.58, "F": -0.72}, "mean_basin_volumes_Å3": {"Ca": 12.0, "Ti": 6.4, "F": 16.9}}, "ground_state": {"method": "r²SCAN", "program": "our DFT code", "energy_above_hull_meV_per_atom": 0, "magnetic_order": "none"}, "notes_on_the_results": {"notes": ["The basins leave out 14% of the cell, where the density is under 0.001 electrons per bohr³.", "The remaining notes are on the crystal's structure and ground state.", "The crystal's relaxation began in space group R-3m with 8 atoms in the primitive cell, and ended within 0.03 Å of the higher symmetry of space group Fm-3m."]}, "run_times": {"this_property": ["Our DFT code, r²SCAN single point with Bader charges (8 atoms, 7×7×7 k-mesh): 8 s on 4 vCPUs (Intel Xeon)."]}}